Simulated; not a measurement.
{"formula": "RbBiSn2Cl8", "space_group": "P-1", "property": "Mössbauer parameters", "of": {"nucleus": "119Sn"}, "method": {"name": "r²SCAN+rVV10", "program": "dft", "known_error": "In our tests its isomer shifts missed 27 measured ones by 0.12 mm/s on average, and its splittings were typically a quarter off, and too large for tin(II)."}, "notes": ["The parameters are for atoms at rest. Velocities are for the γ ray of 23.87 keV. The splitting has the sign of eQVzz, for the excited level's tabulated quadrupole moment Q of −132 mb (Stone, IAEA, INDC(NDS)-0833, 2021).", "The isomer shift is against CaSnO₃ or SnO₂, from the density at the nucleus by a straight line that is fitted to the measured shifts of 27 sites. How well it ranks similar crystals hasn't been tested.", "Spin–orbit coupling is left out, which can move the gradients at and beside Bi and Sn. In our tests it moved some heavy elements' by next to nothing, and Bi's in Bi₂Se₃ by over half.", "The remaining notes are on the crystal's structure and ground state.", "Without spin–orbit coupling, the gap in r²SCAN+rVV10 of a compound of Pb, Bi or Po can be far wider than the real one, as it is in PbTe and Bi₂Te₃.", "With spin–orbit coupling a gap in r²SCAN+rVV10 is usually too narrow, so it needn't be nearer the real one than the gap without."], "caution": "The crystal's structure or ground state is in some doubt; see the notes after the results.", "values": {"sites": {"Sn": {"isomer_shift_mm_per_s": 3.88, "quadrupole_splitting_mm_per_s": 1.22, "Vzz_1e21_V_per_m2": -14.7, "asymmetry": 0.16, "Vzz_axis": "at 21° to its shortest bond (to Cl)"}}}, "structure": {"cell": {"a": 6.064, "b": 6.676, "c": 9.302, "alpha": 83.57, "beta": 86.81, "gamma": 90.15}, "sites": [["Rb", "1a", 0, 0, 0], ["Bi", "1b", 0, 0, 0.5], ["Sn", "2i", 0.5248, 0.508, 0.2455], ["Cl", "2i", 0.2348, 0.8368, 0.2885], ["Cl", "2i", 0.2557, 0.3447, 0.463], ["Cl", "2i", 0.2707, 0.865, 0.7146], ["Cl", "2i", 0.2492, 0.4, 0.0764]], "relaxed_in": "r²SCAN+rVV10", "starting_structure": "a calculated one from the Alexandria database"}, "ground_state": {"method": "r²SCAN+rVV10", "program": "dft", "energy_above_hull_meV_per_atom": 57, "magnetic_order": "none"}, "notes_on_the_results": {"notes": ["By Löwdin's projections, Sn's valence shell holds 1.89 s and 1.38 p electrons, of which the p orbital along the axis of Vzz holds 0.53 electrons, and the two across it 0.42 each on average. These counts move charge from anions to cations, so they compare only between sites with like neighbours, and to about 0.03 electron. In our tests an imbalance of under 0.2 electron followed the gradient poorly. In a few test crystals an s electron was worth about +3.6 mm/s of shift, and a p electron −0.4.", "The remaining notes are on the crystal's structure and ground state.", "The crystal's relaxation moved far from the starting structure."]}, "run_times": {"this_property": ["r²SCAN+rVV10 single point with electric field gradients (12 atoms, 108 k-points): 17 s on 16 vCPUs (Intel Xeon).", "r²SCAN+rVV10 single point (12 atoms, 108 k-points): 26 s on 16 vCPUs (Intel Xeon).", "Together these used 11 vCPU-minutes."]}}